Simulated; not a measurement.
{"property": "formation energy and charge levels of a defect in a 2D semiconductor or insulator", "host": "monolayer MoTe₂ (2H)", "formula": "MoTe2", "defect": "an interstitial of Ni inside the layer", "symbol": "Ni_i", "series": ["Interstitials in monolayer MoTe₂, with what is put in changing", "Monolayers with Ni as an interstitial, with the host changing"], "method": "Plane-wave PAW DFT in our DFT code, on a free-standing monolayer that repeats only in its plane, with no symmetry and no vibrations. r²SCAN+rVV10 made 96 rough relaxations in a cell of 36 sites at one k-point, from different sites, remade bonds, random moves and net spins, and from the lowest neutral shapes among 120 relaxations in the learned potential PET-MAD and in another. r²SCAN+rVV10 relaxed the lowest few at each charge in the main cell of 108 sites at Γ, and HSE06, which has no dispersion here, relaxed the lowest few of those, and each charge's shape at the next. r²SCAN+rVV10 also tried HSE06's lowest. rev-vdW-DF2 relaxed only r²SCAN+rVV10's lowest, or failing that HSE06's. Each of these three functionals has its own lattice, which is held. Forces were brought under 0.025 eV/Å. The charges from −2 to +2 were tried. The screened hybrid is a single point on HSE06's structure. It is r²SCAN with a share of exact exchange that follows the sheet's calculated screening, from 5% at short range to 100% at long range. Spin–orbit coupling is only in the values that name it, which are single points with any moment along the normal. Each listed charge's lowest state in the main cell was tested by our DFT code's search for lower electronic states. A charged cell is corrected to a lone defect by our own form of the dielectric-slab correction (after Komsa and others, Phys. Rev. X 4, 031044), with r²SCAN+rVV10's static polarisabilities and the far atoms' potentials.", "lab_check_and_known_error": "This kind missed its lab check for levels, sites and ionisation energies, and passed it for the type of doping. The levels were measured by tunnelling in Mo and W dichalcogenides on substrates, while these sheets are free, and are themselves uncertain by 0.1 to 0.35 eV. With spin–orbit shifts added, HSE06's one-electron levels missed 21 measured depths by 0.30 eV on average (14% of the gap, against a mark of 10%), mostly by being shallower, and ordered 87% of clearly different pairs rightly. Its charge transition levels missed 12 by 0.29 eV (15%), the screened hybrid's by 0.27 (14%), and both ordered only 55% rightly. HSE06 had the measured type of doping in 24 of 26 cases, and the site, shape or spin in 10 of 14, some of them measured on thicker crystals, and two hosts' ionisation energies missed by 3% on average. Before doubtful measurements were set aside those were 25 of 29, 10 of 15 and, for three hosts, 6%. No formation energy was checked against a measurement. In r²SCAN+rVV10, and mostly in Mo and W dichalcogenides, a cell about twice as large moved formation energies and levels by 0.02 eV on average (under 1% of the mean energy or gap), though a shallow carrier's can move by 0.2. In that functional VASP repeated 49 formation energies to 0.02 eV on average (0.7% of their mean size), and 99 levels to under 0.01 eV (0.3% of the gap). In 59 cases from across this kind, a search with three times the starts found an HSE06 state that was over 0.1 eV lower (4% of a typical gap) at 10 of 195 charges, by up to 0.85 eV, though at none in a Mo or W dichalcogenide.", "definitions": "A defect counts as named while its guests stay near their sites and no other atom leaves its own by most of a bond. Other defects of the same atoms, such as swaps, weren't searched in full. Charge transition levels are thermodynamic, between the lowest shapes and spins found at each charge, and include the weakly screened energy of charging a sheet in vacuum. Of the band gaps, only the screened hybrid's and G₀W₀'s have that energy too, so a level just beyond another method's edge (a negative depth) can be inside a free sheet's gap. The screened hybrid's depths can be a few tenths of an eV too large, as its gap is mostly wider than G₀W₀'s and lacks spin–orbit coupling. A substrate or a dielectric would narrow the gap, and make donors and acceptors shallower. A carrier spreads over the cell if its mean weight on the outer half of the atoms is over 60% of that on all. A charge that is only such a carrier isn't counted, and a method that doesn't hold a charge has no value for its levels. A defect that is positive at mid-gap acts as a donor, and one that is negative as an acceptor, while a neutral one may still be a deep trap. There two charges are given where a level lies within 0.1 eV, and a neutral defect's spread carrier counts as given up. The screening length is 2π times the in-plane polarisability. One-electron levels are Kohn–Sham eigenvalues above that method's valence band, aligned by the far atoms with no charge correction. They're among the ten bands on either side of the last filled one, less those that spread over the cell. Without spin or spin–orbit coupling each holds two electrons. HSE06's solid reservoirs have r²SCAN+rVV10's cells, which are scaled to its own minimum unless they hold layers, chains or molecules. In a limit that is rich in one of the host's elements, the monolayer sets the other's, and no further compound is considered. A method in which the monolayer is unstable against its elements has no such limits. Heights count from the bent sheet, and nearest atoms are in Å from the defect's middle, with z along the normal. Moments are Hirshfeld's. A small v is a vacancy.", "notes": ["The functionals differ over magnetic metals, and HSE06 suits them least, so formation energies from metallic Ni are less sure, though the levels don't rest on that. In HSE06, r²SCAN+rVV10 and rev-vdW-DF2 that metal has 0.9, 0.7 and 0.6 μB, and a cohesion of 3.4, 4.8 and 4.9 eV an atom.", "In HSE06 the level to the charge +2 lies well inside the valence band, and isn't listed.", "In HSE06 the level to the charge -2 lies well inside the conduction band, and isn't listed.", "In HSE06 the charge +1 is stable over less than 0.15 eV, which is within the method's error."], "host_values": {"lattice_constants_Å": {"HSE06": [3.512], "r²SCAN+rVV10": [3.54], "rev-vdW-DF2": [3.538]}, "bonds_in_HSE06_Å": {"Mo–Te": [2.7]}, "band_gap_eV": {"HSE06": 1.57, "screened hybrid": 1.9, "r²SCAN+rVV10": 1.17, "rev-vdW-DF2": 1.11, "r²SCAN+rVV10 with spin–orbit coupling": 1.04, "G₀W₀ from r²SCAN, on HSE06's structure": 1.67}, "valence_band_from_the_vacuum_eV": {"HSE06": -5.22, "screened hybrid": -5.4, "r²SCAN+rVV10": -5.08, "rev-vdW-DF2": -5.08, "r²SCAN+rVV10 with spin–orbit coupling": -4.95}, "static_screening_length_in_r²SCAN+rVV10_Å": 67.6, "carriers_trapped_by_the_perfect_sheet": {"about": "In the same cells and methods, the sheet with no defect was searched for a pair of holes or of electrons that traps itself, from joined atoms and broken bonds, and in HSE06 for a single carrier, from a few distortions. A positive depth means that they are lower trapped than in the band, and a negative one that the state is metastable. No barrier to trapping was calculated, and none of this was checked against a measurement.", "states": [{"carriers": "an electron", "structure_in_HSE06": "No bond is made or broken. The largest moment is 0.78 μB, on Mo.", "transition": "(0/-1)", "below_the_conduction_band_eV": {"HSE06": -0.06, "screened hybrid": 0.02}}, {"carriers": "two electrons", "structure_in_HSE06": "No bond is made or broken. The largest moment is 0.80 μB, on Mo.", "transition": "(0/-2)", "below_the_conduction_band_eV": {"HSE06": -0.33, "screened hybrid": -0.24}}]}, "formation_energy_eV_per_formula_unit": {"HSE06": -1.0, "r²SCAN+rVV10": -0.66, "rev-vdW-DF2": -0.53}}, "formation_energy_when_neutral_eV": {"from fcc Ni": {"HSE06": 0.91, "r²SCAN+rVV10": 0.88, "rev-vdW-DF2": 0.83}}, "energy_released_as_the_free_neutral_atom_joins_the_sheet_eV": {"HSE06": 2.45, "r²SCAN+rVV10": 3.96, "rev-vdW-DF2": 4.05}, "charge_with_the_Fermi_level_at_mid_gap": {"HSE06": "0", "screened hybrid": "0", "r²SCAN+rVV10": "0", "rev-vdW-DF2": "0"}, "charges_stable_within_the_gap": {"HSE06": [1, 0, -1], "screened hybrid": [1, 0, -1]}, "charge_transition_levels": [{"transition": "(+1/0)", "from_the_vacuum_eV": {"HSE06": -5.2, "screened hybrid": -5.19, "r²SCAN+rVV10": -5.22, "rev-vdW-DF2": -5.25, "r²SCAN+rVV10 with spin–orbit coupling": -5.18}, "above_the_valence_band_eV": {"HSE06": 0.02, "screened hybrid": 0.21, "r²SCAN+rVV10": -0.15, "rev-vdW-DF2": -0.17, "r²SCAN+rVV10 with spin–orbit coupling": -0.23}, "below_the_conduction_band_eV": {"HSE06": 1.55, "screened hybrid": 1.69, "r²SCAN+rVV10": 1.32, "rev-vdW-DF2": 1.27, "r²SCAN+rVV10 with spin–orbit coupling": 1.27}}, {"transition": "(0/-1)", "from_the_vacuum_eV": {"HSE06": -3.82, "screened hybrid": -3.78, "r²SCAN+rVV10": -3.85, "rev-vdW-DF2": -3.86, "r²SCAN+rVV10 with spin–orbit coupling": -3.83}, "above_the_valence_band_eV": {"HSE06": 1.4, "screened hybrid": 1.62, "r²SCAN+rVV10": 1.23, "rev-vdW-DF2": 1.22, "r²SCAN+rVV10 with spin–orbit coupling": 1.11}, "below_the_conduction_band_eV": {"HSE06": 0.17, "screened hybrid": 0.28, "r²SCAN+rVV10": -0.06, "rev-vdW-DF2": -0.11, "r²SCAN+rVV10 with spin–orbit coupling": -0.08}}], "agreement_of_the_methods": "HSE06, r²SCAN+rVV10 and rev-vdW-DF2 agree on the sign of the formation energy from the elements, and span 0.08 eV, or 9% of the largest. HSE06, screened hybrid, r²SCAN+rVV10 and rev-vdW-DF2 agree on its charge at mid-gap. From the vacuum, the 4 functionals' (+1/0) levels span 0.06 eV, or 4% of HSE06's gap. From the vacuum, the 4 functionals' (0/-1) levels span 0.08 eV, or 5% of HSE06's gap.", "states": [{"charge": 1, "method": "HSE06", "net_spin_μB": 1, "structure": "One Ni lies 0.43 Å from the sheet's middle plane, in a hollow, with 3 Mo at 2.38 Å and 6 Te at 2.50 (×3) and 2.92 (×3) Å.", "largest_moments_μB": ["Mo 0.27", "Mo 0.27", "Mo 0.27"], "Bader_charges_e": ["Ni -0.23"], "one_electron_levels_in_the_gap_eV": {"HSE06": ["1.16 (×2): up, empty, 66% on Mo, 22% on Te, 12% on Ni", "0.56: down, empty, 57% on Mo, 33% on Te, 10% on Ni", "1.32 (×2): down, empty, 72% on Mo, 22% on Te, 6% on Ni"], "r²SCAN+rVV10 with spin–orbit coupling": ["0.12: empty", "0.73 (×2): empty", "0.83 (×2): empty"]}, "charge_correction_eV": 0.65, "nearest_atoms": ["Ni 0.00 0.00 -0.49", "Mo 2.03 -1.17 -0.06", "Mo 0.00 2.35 -0.06", "Mo -2.03 -1.17 -0.06", "Te 1.82 1.05 -1.84", "Te -1.82 1.05 -1.84", "Te 0.00 -2.10 -1.84", "Te 1.74 1.01 1.63", "Te 0.00 -2.01 1.63", "Te -1.74 1.00 1.63", "Mo 3.57 2.06 -0.03", "Mo -3.57 2.06 -0.03", "Mo 0.00 -4.12 -0.03"]}, {"charge": 0, "method": "HSE06", "net_spin_μB": 0, "structure": "One Ni lies 0.65 Å from the sheet's middle plane, in a hollow, with 3 Mo at 2.37 Å and 6 Te at 2.46 (×3) and 3.08 (×3) Å.", "Bader_charges_e": ["Ni -0.27"], "one_electron_levels_in_the_gap_eV": {"HSE06": ["0.04: filled, 68% on Mo, 27% on Te, 5% on Ni", "1.41 (×2): empty, 74% on Mo, 20% on Te, 6% on Ni"], "r²SCAN+rVV10 with spin–orbit coupling": ["0.93 (×4): empty"]}, "nearest_atoms": ["Ni 0.00 0.00 -0.75", "Mo 0.00 2.28 -0.12", "Mo -1.97 -1.14 -0.12", "Mo 1.98 -1.14 -0.12", "Te -1.87 1.08 -1.93", "Te 0.00 -2.16 -1.93", "Te 1.87 1.08 -1.93", "Te 0.00 -2.00 1.59", "Te -1.73 1.00 1.59", "Te 1.74 1.00 1.59", "Mo -3.57 2.06 -0.07", "Mo 3.57 2.06 -0.06", "Mo 0.00 -4.12 -0.06"], "next_states_found": [{"higher_by_eV": {"HSE06": 0.59}, "net_spin_μB": 2, "structure": "One Ni lies 0.41 Å from the sheet's middle plane, in a hollow, with 3 Mo at 2.41 Å and 6 Te at 2.49 (×3), 2.85 and 2.91 (×2) Å."}]}, {"charge": -1, "method": "HSE06", "net_spin_μB": 1, "structure": "One Ni lies 0.64 Å from the sheet's middle plane, in a hollow, with 3 Mo at 2.39 and 2.41 (×2) Å and 6 Te at 2.44 (×3), 3.04 (×2) and 3.08 Å.", "largest_moments_μB": ["Mo 0.49", "Mo 0.28", "Mo 0.15", "Ni 0.14", "Mo 0.14", "Mo -0.11", "Mo -0.11"], "Bader_charges_e": ["Ni -0.26"], "one_electron_levels_in_the_gap_eV": {"HSE06": ["0.10: up, filled, 65% on Mo, 29% on Te, 5% on Ni", "0.85: up, filled, 71% on Mo, 21% on Te, 8% on Ni", "1.40: up, empty, 74% on Mo, 20% on Te, 6% on Ni", "0.25: down, filled, 59% on Mo, 32% on Te, 8% on Ni", "1.49: down, empty, 76% on Mo, 19% on Te, 5% on Ni"], "r²SCAN+rVV10 with spin–orbit coupling": ["0.06: filled", "0.11: filled", "0.79: filled", "0.93: empty", "0.99: empty"]}, "charge_correction_eV": 0.64, "nearest_atoms": ["Ni 0.00 0.00 -0.72", "Mo -2.01 -1.15 -0.11", "Mo 2.03 -1.13 -0.11", "Mo 0.02 2.33 -0.10", "Te 1.85 1.08 -1.90", "Te -1.84 1.10 -1.90", "Te 0.02 -2.14 -1.90", "Te 0.01 -1.98 1.58", "Te -1.71 1.01 1.59", "Te 1.74 1.01 1.61", "Mo 3.56 2.06 -0.05", "Mo -3.57 2.06 -0.05", "Mo 0.00 -4.12 -0.06"], "next_states_found": [{"higher_by_eV": {"HSE06": 0.37}, "net_spin_μB": 3, "structure": "One Ni lies 0.43 Å from the sheet's middle plane, in a hollow, with 3 Mo at 2.45 Å and 6 Te at 2.47 (×3) and 2.89 (×3) Å."}]}], "lowest_neutral_shapes_of_the_search": [{"method": "r²SCAN+rVV10, roughly, in the small cell", "above_the_lowest_eV": 0.0, "net_spin_μB": 0, "structure": "One Ni lies 0.63 Å from the sheet's middle plane, in a hollow, with 3 Mo at 2.35 and 2.37 (×2) Å and 6 Te at 2.47 (×3), 3.10 (×2) and 3.12 Å."}, {"method": "r²SCAN+rVV10, roughly, in the small cell", "above_the_lowest_eV": 0.66, "net_spin_μB": 2, "structure": "One Ni lies 0.35 Å from the sheet's middle plane, in a hollow, with 3 Mo at 2.40 and 2.42 (×2) Å and 6 Te at 2.51 (×2), 2.53, 2.84, 2.86 and 2.93 Å."}, {"method": "r²SCAN+rVV10, roughly, in the small cell", "above_the_lowest_eV": 1.15, "net_spin_μB": 0, "structure": "One Mo lies in the sheet's middle plane, in a hollow, with 1 Ni at 2.56 Å, 2 Mo at 2.62 Å and 6 Te at 2.68 (×2), 2.74 (×2) and 2.87 (×2) Å. One Ni lies 1.33 Å sideways from a site of Mo, with 4 Te at 2.45 (×2) and 2.56 (×2) Å and 3 Mo at 2.56, 2.69 and 2.74 Å. From it, that site's other neighbours are 2 Te at 3.96 Å. Of the host's atoms, these have drawn together: Mo–Mo from 3.54 to 3.15 Å."}, {"method": "r²SCAN+rVV10, roughly, in the small cell", "above_the_lowest_eV": 1.55, "net_spin_μB": 2, "structure": "One Mo lies 0.21 Å from the sheet's middle plane, in a hollow, with 1 Ni at 2.45 Å, 2 Mo at 2.61 Å and 6 Te at 2.70 (×2), 2.74 (×2), 2.86 and 2.89 Å. One Ni lies 0.63 Å along the normal and 0.63 Å sideways from a site of Mo, with 4 Te at 2.40, 2.45 and 2.62 (×2) Å and 3 Mo at 2.45 and 3.12 (×2) Å. From it, that site's other neighbours are 2 Te at 3.74 Å."}], "run_times": ["r²SCAN+rVV10 single point in our DFT code (36 atoms): 14 s on 4 vCPUs (AMD EPYC).", "r²SCAN+rVV10 rough relaxations of the search, up to eight in turn, in our DFT code, 20 runs (37 atoms): 33 to 2,356 s each on 4 vCPUs (AMD EPYC, Intel Xeon).", "relaxations with a learned potential, and not DFT (37 atoms): 11 s on one shared H100.", "relaxations with the learned potential PET-MAD, and not DFT (37 atoms): 130 s on 16 vCPUs (AMD EPYC).", "r²SCAN+rVV10 single point in our DFT code, 7 runs (108 to 109 atoms): 43 to 210 s each on 16 vCPUs (AMD EPYC, Intel Xeon).", "r²SCAN+rVV10 relaxation in our DFT code, 11 runs (109 atoms): 78 to 384 s each on 16 vCPUs (AMD EPYC, Intel Xeon).", "HSE06 single point in our DFT code (108 atoms): 14 s on one H100.", "HSE06 relaxation in our DFT code, 7 runs (109 atoms): 12 to 29 s each on one H200.", "HSE06 relaxation in our DFT code, 2 runs (109 atoms): 21 to 36 s each on one H100.", "HSE06 relaxation in our DFT code, 2 runs (109 atoms): 439 to 1,422 s each on 16 vCPUs (AMD EPYC, Intel Xeon).", "HSE06 search for a lower electronic state in our DFT code, 2 runs (109 atoms): 102 to 125 s each on one H100.", "r²SCAN+rVV10 search for a lower electronic state in our DFT code, 6 runs (109 atoms): 509 to 3,013 s each on 16 vCPUs (AMD EPYC, Intel Xeon).", "screened hybrid single point in our DFT code (108 atoms): 31 s on one H200.", "screened hybrid single point with a search for a lower electronic state in our DFT code, 2 runs (109 atoms): 70 to 173 s each on one H100.", "rev-vdW-DF2 single point in our DFT code (108 atoms): 26 s on 16 vCPUs (AMD EPYC).", "rev-vdW-DF2 relaxation with a search for a lower electronic state in our DFT code, 5 runs (109 atoms): 99 to 949 s each on 16 vCPUs (AMD EPYC, Intel Xeon).", "r²SCAN+rVV10 spin–orbit single point in our DFT code (108 atoms): 15 s on one H200.", "r²SCAN+rVV10 spin–orbit single point with a search for a lower electronic state in our DFT code, 2 runs (109 atoms): 34 to 62 s each on one H100.", "HSE06 search for a lower electronic state in our DFT code, 3 runs (109 atoms): 77 to 98 s each on one H200.", "screened hybrid single point with a search for a lower electronic state in our DFT code, 3 runs (109 atoms): 52 to 178 s each on one H200.", "r²SCAN+rVV10 spin–orbit single point with a search for a lower electronic state in our DFT code, 3 runs (109 atoms): 27 to 61 s each on one H200."]}